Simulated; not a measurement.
{"formula": "CaZr(SO4)3", "space_group": "R3c", "property": "point defect", "of": {"defect": "Cr on Zr's site"}, "method": {"name": "r²SCAN supercell at one k-point, searched from several starting structures in PBEsol, corrected for its size, and set against HSE06's band edges", "program": "VASP 6.6.1, with our DFT code for the band edges and the permittivity, and pydefect 0.10.1 for the correction", "known_error": "Twenty-nine levels of Ti to Cu, nearly all in tetrahedral semiconductors, were 0.2 eV from measured ones on average, but both in gaps of over 3.5 eV were 0.8 too high; formation energies were 0.5 eV off for Schottky and Frenkel pairs, nearly all in halides, and a like calculation of neutral oxygen vacancies was 0.8 eV off."}, "notes": ["Charges from +2 to −2 were calculated, in a supercell of 102 atoms whose images lie 9.4 Å apart. There, at one mean-value k-point, away from Γ, VASP relaxed 28 defect structures with PBEsol, and then, with r²SCAN, the best at each charge that the defect held. A relaxation stops, often at its first step in the second functional, once it is predicted to gain under 4 meV more in the first or 8 meV in the second, and that gain is counted. One that runs out of steps may have up to 50 meV left. The size correction (after Kumagai and Oba) uses a static permittivity of 7.2 to 7.4 by axis.", "Only the nearest neighbours are listed, so longer bonds may be left out.", "The remaining notes are on the crystal's structure and ground state.", "The gap in r²SCAN is typically 20 to 30% too narrow, by our tests."], "caution": "Some of these results are doubtful; see the notes after them.", "values": {"stable_charges": null, "transition_levels": null, "formation_energy_with_fermi_level_at_valence_band_top_eV": null, "formation_energy_with_fermi_level_in_mid_gap_eV": null}, "structure": {"cell": {"a": 8.993, "c": 23.618}, "sites": [["Ca", "6a", 0, 0, -0.0044], ["Zr", "6a", 0, 0, 0.2075], ["S", "18b", 0.0682, 0.3731, 0.2728], ["O", "18b", 0.0283, 0.2073, 0.5582], ["O", "18b", 0.0747, 0.2132, 0.2585], ["O", "18b", 0.0958, 0.4373, 0.6237], ["O", "18b", 0.1906, 0.4527, 0.3218]], "relaxed_in": "r²SCAN", "starting_structure": "a calculated one from the Materials Project"}, "ground_state": {"method": "r²SCAN", "program": "our DFT code", "energy_above_hull_meV_per_atom": 2, "magnetic_order": "none"}, "notes_on_the_results": {"notes": ["The band edges are HSE06's, by our DFT code, 5.9 eV apart. Aligned by the mean electrostatic potential, HSE06's valence-band top lies 0.84 eV below r²SCAN's, and its conduction-band bottom 0.36 eV above r²SCAN's, whose gap is 4.70 eV with the supercell's settings. Unless it is said below, a deep level stays put while those edges move, so its depth changes by that edge's shift.", "The defect's levels aren't settled, since at a charge of +2, +1, 0 and −2 a run didn't finish or didn't settle.", "The study goes on without counting those runs of the defect, so none of the numbers below is settled. That leaves no calculated state at a charge of +2 and +1, though one there may be stable. It may lie far lower, so any formation energy below may be far too high, and any charge beyond those that were calculated is a guess. As the Fermi level rises through the gap, the defect's charge goes from 0 to −1, then −2. (0/−1) lies 1.66 eV above the valence-band top and 4.24 eV below the conduction-band bottom. (−1/−2) lies 5.06 eV above the valence-band top and 0.84 eV below the conduction-band bottom.", "At a charge of 0, with two unpaired electrons and 87% of the atoms' spin on one Cr, it has 6 O at 1.95 to 1.98 Å, where Zr had 6 O at 2.07 to 2.10 Å. At a charge of −1, with three unpaired electrons and 97% of the atoms' spin on one Cr, it has 6 O at 2.01 to 2.04 Å, where Zr had 6 O at 2.07 to 2.10 Å. At a charge of −2, with four unpaired electrons and 97% of the atoms' spin on one Cr, it has 6 O at 2.09 to 2.31 Å, where Zr had 6 O at 2.07 to 2.10 Å.", "Formation energy, not settled: 0.52 eV with the Fermi level in mid-gap (1.81 eV at the valence-band top and −3.27 eV at the conduction-band bottom), under the conditions of growth that favour the defect most, with chemical potentials, counted from the elements at 0 K, of −5.76 eV for Cr and −10.58 eV for Zr, in equilibrium with O₂ gas at 1000 K and 1 bar, solid CaSO₄ from the Materials Project, solid Zr(SO₄)₂ from the Materials Project, solid CaS₂O₇ (structure by analogy) and solid Cr₂(SO₄)₃. Where the energy is below zero, the defect would form until it had moved the Fermi level. These energies put the crystal 2 meV per atom above its competing phases of other formulas, which is within the functional's error, so it is taken as level with them, which narrows the chemical potentials' range or fixes them.", "At a charge of 0 the defect can capture an electron from the conduction-band bottom, which frees 4.24 eV. Its luminescence isn't settled, since its levels aren't, so these numbers are only for information. The atoms then move, by 2.1 amu^½ Å in mass-weighted distance, and give 0.98 eV to phonons, so the emission peaks at 3.26 eV. Of that relaxation, 0.43 eV is the correction for the cell's size, mostly for the ions' polarisation beyond it. The motion and its forces are only those within the cell. By the forces that set off that motion, the phonons' mean energy is 105 meV, and so the Huang–Rhys factor is 9.3. That makes the band 0.76 eV wide at half its height in the cold, and 0.77 eV at 300 K. The two states' parabolas cross 2.7 eV up, which is the classical barrier to capture without light. Any error in HSE06's gap passes into these energies.", "At a charge of +2, +1, 0, −1 and −2 at least one starting structure didn't settle, or rearranged the whole cell, and is left out. Where Cr has a partly filled d or f shell, its levels are less sure, since r²SCAN misplaces such a shell."]}, "run_times": {"this_property": ["Our DFT code, r²SCAN single point (34 atoms, 16 k-points): 9 s on 4 vCPUs (AMD EPYC).", "Our DFT code, HSE06 single point (34 atoms, 16 k-points): 2.1 min on 16 vCPUs (Intel Xeon).", "Our DFT code, r²SCAN single point with band energies (34 atoms, 50 k-points, bands at 4 k-points): 22 s on 16 vCPUs (Intel Xeon).", "Our DFT code, r²SCAN DFPT Γ-point phonons, permittivity and Born charges with their ground state (34 atoms, 16 k-points, further k-points of its own for the field's response): 83 s on 16 vCPUs (AMD EPYC).", "pydefect, finite-size charge corrections, 13 runs: 2 to 4 s each on 4 vCPUs, summing to 34 s.", "Its runs, timed or not, include those on the perfect crystal, and any on an element, but not those behind its hull of competing phases."]}}